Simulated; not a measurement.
{"material": "amorphous SiO₂/largely crystalline HfO₂ with an oxide layer of 50% Al and 50% Sn", "family": "dipole layers between amorphous silica and largely crystalline hafnia", "design": {"dopant": "Al", "codopant": "Sn", "share": 50}, "added_cations_1e14_per_cm2": {"Al": 3.63, "Sn": 3.63}, "method": "Learned potentials made this structure. NEP89 quenched the two films, and PET-MAD relaxed them, and then, with every mass set to 25 u, melted the middle of the stack at 5000 K, held it at 3200 K for 4.5 ps, cooled it to 1400 K in 9 ps and then to 100 K, and relaxed it. r²SCAN at 500 eV (PAW, Γ point, dipole correction) then relaxed it for up to 12 steps, towards 0.12 eV/Å. Atoms tagged 0 stayed where the potentials put them, and those tagged 2 moved as one body. The undoped stacks' and crystalline oxides' values were calculated beforehand in the DFT code, with the same PAW files. A threshold shift is the vacuum step of a blank, which is the same stack with a layer of HfO₂, less this stack's.", "check_against_measurements": "This method missed its check: for six elements, differences between mean shifts were 0.32 V off, where 0.25 was allowed and predicting no change gives 0.44. That supports a large change's direction, and not its size. The other quantities are unchecked. Measured with Al alone, in other stacks: +40 mV for each 10¹⁴/cm² (Suarez-Segovia et al., IEEE Electron Device Letters), and +0.12 V for 0.56 nm of its oxide (Zheng et al., IEEE Transactions on Electron Devices, 2022). No measured shift was compared for Sn.", "limits": "There is no silicon channel, gate metal or fixed charge, and the layer was put at the interface by hand. The potentials have no explicit long-range electrostatics. PET-MAD's energies favour large dipoles more than r²SCAN's do, so it probably exaggerates differences between layers. The slab's free faces can set its gap. The melt's height is fixed by an assumed volume for each oxide, which the added thickness mostly repeats.", "note": "This is one small glass. Its step scatters from glass to glass by 0.6 to 1.2 V, depending on the layer, so only the mean of many is a prediction. A state's shares are as the DFT code divides it among the atoms, and another division would give other shares.", "zero_of_the_shifts": "The blank only adds HfO₂ to HfO₂, which should shift nothing, yet its vacuum step lies 0.26 ± 0.05 V from that of the stack with no layer, for an unknown cause. So the zero of these shifts is unsure by about that much, and those from the blank were mostly more negative than the measured ones.", "threshold_shift_of_all_cells_V": {"mean": 0.034, "standard_error": 0.079, "cells": 118, "mean_from_the_stack_with_no_layer": 0.298}, "left_out_of_the_mean_because": "the gap was under 0.2 eV", "r2SCAN": {"vacuum_step_hafnia_less_silica_eV": -1.11, "slab_gap_eV": 0.01, "highest_filled_state_shares": {"Si": 0.02, "O": 0.77, "Hf": 0.01, "Sn": 0.19, "Al": 0.0}, "lowest_empty_state_shares": {"Si": 0.01, "O": 0.88, "Hf": 0.03, "Sn": 0.08, "Al": 0.0}, "threshold_shift_V": -1.195, "largest_force_left_eV_per_angstrom": 0.382, "dopants": {"Al": {"effective_coordination_number": 3.92, "oxygen_bond_angstrom": 1.766, "share_of_its_oxygens_on_Si": 0.57, "share_of_its_oxygens_on_Hf": 0.36}, "Sn": {"effective_coordination_number": 4.16, "oxygen_bond_angstrom": 2.049, "share_of_its_oxygens_on_Si": 0.81, "share_of_its_oxygens_on_Hf": 0.19}}, "Si_O_Si_bridges": 37, "oxygens_on_one_Si": 22, "O_O_bonds": 0}, "structure_from_the_learned_potentials": {"cell_angstrom": [10.5, 10.5, 29.0], "elements": "Si O Si Si Si O O Si O O Si O O O O O Si O Si O O O O Si O Si Si O O O O Si O O O Si Si Si O O O Si Si Si Si O Si O O O O O O Si O O Si O O O O O O O O O Si O O Si O O Hf Hf O O O O Hf O Hf O O O O O O O Hf O O O O Hf Hf O O O Hf Hf O O Hf Hf O O O Hf O O O O O O O Hf Hf O Hf O O O O O O O O Hf O Hf O Hf Hf O O Hf O Hf O Hf O Hf Hf O O Sn O O O O Sn Sn O Sn O Al O O O Al Al O O O O Al", "tags": "0001010000011000011101010110001101000011101101101010110000110100111010112122212111221112112122221221222122112211222122111122111212112112212211111111111111111111111111", "positions_angstrom": [[4.517, 4.554, 6.269], [3.075, 4.313, 6.962], [4.161, 9.939, 6.286], [6.54, 7.448, 13.624], [8.043, 7.101, 6.352], [4.296, 0.894, 10.295], [4.951, 3.144, 5.612], [3.866, 0.668, 8.767], [1.1, 3.578, 8.629], [8.564, 9.489, 8.718], [5.426, 1.963, 6.629], [9.381, 10.312, 10.988], [6.695, 10.076, 10.746], [9.339, 2.092, 8.357], [1.422, 2.11, 6.522], [8.844, 5.83, 5.755], [1.598, 0.598, 7.102], [6.16, 8.987, 13.395], [2.608, 9.882, 12.981], [8.157, 7.947, 10.759], [9.036, 8.365, 6.414], [2.088, 6.119, 9.553], [6.899, 2.22, 7.195], [8.796, 7.03, 16.636], [2.257, 0.732, 8.581], [5.383, 5.604, 11.237], [8.132, 9.508, 10.302], [7.51, 6.721, 7.849], [4.508, 1.939, 7.983], [8.569, 0.456, 6.46], [10.163, 1.286, 16.086], [8.987, 7.277, 11.981], [5.689, 4.797, 7.376], [1.307, 4.761, 11.71], [2.621, 10.382, 6.067], [6.006, 6.187, 8.148], [9.541, 4.578, 6.471], [8.461, 1.982, 6.976], [1.535, 6.784, 15.433], [5.681, 6.216, 9.721], [5.995, 6.522, 12.369], [9.264, 9.726, 7.25], [2.497, 4.988, 10.655], [8.678, 1.884, 16.354], [1.624, 3.633, 7.076], [3.874, 9.423, 12.082], [10.34, 9.784, 12.186], [5.227, 0.574, 5.814], [3.228, 3.638, 10.183], [0.638, 4.596, 6.211], [3.618, 3.301, 13.015], [5.017, 7.252, 7.427], [5.83, 4.065, 11.248], [1.93, 8.33, 15.442], [9.304, 4.631, 8.104], [4.519, 5.859, 5.278], [5.155, 7.275, 5.801], [0.322, 10.137, 7.295], [4.034, 2.589, 16.125], [3.742, 5.912, 11.381], [6.736, 7.377, 5.417], [8.996, 5.948, 15.526], [4.384, 8.617, 5.38], [4.37, 9.854, 7.926], [9.35, 5.795, 11.522], [9.83, 3.488, 10.588], [10.214, 4.478, 11.873], [8.979, 3.137, 5.954], [10.353, 8.148, 12.133], [10.008, 3.449, 8.989], [8.338, 3.325, 15.751], [9.896, 4.038, 13.37], [3.743, 2.826, 22.202], [2.198, 6.303, 19.626], [8.986, 1.415, 21.716], [3.745, 1.453, 23.676], [1.995, 3.943, 21.9], [2.07, 7.734, 18.309], [0.244, 2.829, 22.197], [9.055, 4.703, 18.232], [5.461, 1.105, 19.604], [1.995, 5.056, 17.975], [5.491, 1.415, 21.716], [3.74, 6.713, 23.647], [2.096, 2.58, 18.113], [0.09, 7.849, 20.087], [7.309, 2.546, 20.132], [1.998, 9.2, 21.888], [5.577, 6.414, 19.502], [6.015, 6.815, 15.018], [7.243, 4.274, 23.72], [0.371, 5.284, 19.825], [3.74, 4.271, 23.722], [0.246, 8.083, 22.168], [5.491, 5.421, 23.286], [8.992, 3.94, 21.905], [7.225, 0.012, 19.773], [3.749, 9.509, 23.706], [8.996, 0.159, 23.294], [0.451, 9.036, 18.4], [5.491, 3.941, 21.91], [0.245, 4.274, 23.715], [7.246, 8.08, 22.172], [3.907, 3.676, 17.836], [0.242, 6.713, 23.64], [5.489, 6.668, 21.694], [3.778, 2.516, 20.06], [9.076, 6.37, 19.511], [5.5, 9.198, 21.891], [1.995, 6.673, 21.69], [8.261, 8.498, 16.109], [7.226, 5.243, 19.937], [7.24, 1.455, 23.677], [0.247, 9.511, 23.706], [0.245, 1.454, 23.667], [9.014, 0.978, 19.653], [3.747, 8.081, 22.17], [7.24, 6.714, 23.649], [7.267, 3.79, 18.512], [3.885, 7.768, 20.046], [0.569, 4.212, 16.124], [7.729, 0.632, 15.946], [8.987, 6.67, 21.691], [7.25, 9.51, 23.711], [7.171, 7.908, 19.982], [3.937, 5.202, 19.53], [2.035, 10.289, 18.08], [1.995, 5.421, 23.279], [0.311, 0.039, 19.875], [7.24, 2.827, 22.203], [0.164, 2.552, 19.964], [7.172, 9.043, 18.205], [8.993, 5.421, 23.281], [10.018, 7.201, 17.732], [5.496, 10.13, 17.998], [5.498, 0.159, 23.295], [1.999, 1.417, 21.715], [0.402, 3.835, 18.321], [8.995, 9.198, 21.889], [1.998, 0.159, 23.292], [3.769, 10.494, 19.811], [2.082, 1.195, 19.574], [3.701, 9.053, 18.203], [5.184, 7.528, 17.773], [3.286, 8.736, 16.213], [4.15, 1.972, 14.334], [9.683, 10.285, 13.553], [8.159, 7.341, 13.368], [9.048, 9.864, 18.201], [5.605, 2.535, 18.199], [9.417, 10.015, 15.44], [3.165, 7.771, 10.085], [2.013, 8.674, 13.862], [4.472, 2.609, 11.364], [0.598, 9.088, 16.141], [5.191, 6.264, 16.439], [1.374, 10.279, 11.96], [5.358, 1.27, 12.761], [2.867, 0.559, 14.044], [9.608, 4.379, 15.071], [1.951, 5.355, 16.204], [5.786, 5.02, 17.695], [8.666, 2.176, 18.003], [7.665, 6.918, 17.838], [3.736, 5.239, 16.267], [5.578, 10.053, 12.142]]}, "structure_after_r2SCAN": {"cell_angstrom": [10.5, 10.5, 29.0], "elements": "Si O Si Si Si O O Si O O Si O O O O O Si O Si O O O O Si O Si Si O O O O Si O O O Si Si Si O O O Si Si Si Si O Si O O O O O O Si O O Si O O O O O O O O O Si O O Si O O Hf Hf O O O O Hf O Hf O O O O O O O Hf O O O O Hf Hf O O O Hf Hf O O Hf Hf O O O Hf O O O O O O O Hf Hf O Hf O O O O O O O O Hf O Hf O Hf Hf O O Hf O Hf O Hf O Hf Hf O O Sn O O O O Sn Sn O Sn O Al O O O Al Al O O O O Al", "tags": "0001010000011000011101010110001101000011101101101010110000110100111010112122212111221112112122221221222122112211222122111122111212112112212211111111111111111111111111", "positions_angstrom": [[4.517, 4.554, 6.269], [3.075, 4.313, 6.962], [4.161, 9.939, 6.286], [6.882, 7.243, 13.593], [8.043, 7.101, 6.352], [4.346, 0.806, 10.289], [4.951, 3.144, 5.612], [3.866, 0.668, 8.767], [1.1, 3.578, 8.629], [8.564, 9.489, 8.718], [5.426, 1.963, 6.629], [9.864, 9.868, 10.891], [7.139, 9.879, 10.92], [9.339, 2.092, 8.357], [1.422, 2.11, 6.522], [8.844, 5.83, 5.755], [1.598, 0.598, 7.102], [6.374, 8.776, 13.551], [3.094, 9.376, 12.752], [8.478, 7.644, 10.619], [9.036, 8.365, 6.414], [2.447, 6.108, 9.508], [6.899, 2.22, 7.195], [9.624, 6.507, 16.44], [2.257, 0.732, 8.581], [5.534, 5.498, 11.256], [8.47, 9.25, 10.302], [7.51, 6.721, 7.849], [4.508, 1.939, 7.983], [8.569, 0.456, 6.46], [11.064, 0.85, 15.689], [9.228, 6.96, 11.891], [5.689, 4.797, 7.376], [1.383, 4.782, 11.553], [2.621, 10.382, 6.067], [6.006, 6.187, 8.148], [9.541, 4.578, 6.471], [8.461, 1.982, 6.976], [2.496, 6.214, 15.26], [5.656, 6.221, 9.733], [6.291, 6.43, 12.283], [9.264, 9.726, 7.25], [2.69, 4.946, 10.651], [9.624, 1.378, 16.201], [1.624, 3.633, 7.076], [4.42, 9.011, 11.836], [10.864, 9.212, 11.972], [5.227, 0.574, 5.814], [3.37, 3.562, 10.223], [0.638, 4.596, 6.211], [3.768, 2.98, 13.07], [5.017, 7.252, 7.427], [5.965, 3.96, 11.208], [2.779, 7.778, 15.235], [9.304, 4.631, 8.104], [4.519, 5.859, 5.278], [5.155, 7.275, 5.801], [0.322, 10.137, 7.295], [4.875, 1.762, 16.059], [3.913, 5.806, 11.494], [6.736, 7.377, 5.417], [9.838, 5.497, 15.264], [4.384, 8.617, 5.38], [4.37, 9.854, 7.926], [9.305, 5.386, 11.753], [9.918, 3.304, 10.577], [10.398, 4.197, 11.864], [8.979, 3.137, 5.954], [10.721, 7.593, 11.927], [10.008, 3.449, 8.989], [9.114, 2.843, 15.772], [10.4, 3.508, 13.288], [4.724, 2.209, 21.996], [3.083, 5.745, 19.418], [9.968, 0.798, 21.511], [4.726, 0.837, 23.471], [2.977, 3.327, 21.694], [3.007, 7.158, 18.051], [1.226, 2.212, 21.992], [9.973, 4.199, 18.002], [6.468, 0.49, 19.395], [2.844, 4.498, 17.788], [6.473, 0.798, 21.51], [4.722, 6.096, 23.442], [2.983, 2.018, 17.955], [1.115, 7.212, 19.87], [8.293, 1.939, 19.878], [2.979, 8.583, 21.682], [6.477, 5.821, 19.296], [6.594, 6.362, 14.888], [8.225, 3.657, 23.515], [1.264, 4.671, 19.667], [4.721, 3.654, 23.517], [1.228, 7.467, 21.963], [6.473, 4.805, 23.08], [9.973, 3.324, 21.7], [8.224, -0.589, 19.568], [4.731, 8.893, 23.501], [9.978, -0.458, 23.088], [1.394, 8.441, 18.221], [6.473, 3.325, 21.705], [1.227, 3.657, 23.509], [8.228, 7.463, 21.967], [4.826, 3.008, 17.671], [1.224, 6.097, 23.434], [6.47, 6.052, 21.488], [4.749, 1.904, 19.817], [9.968, 5.783, 19.326], [6.482, 8.581, 21.686], [2.977, 6.056, 21.484], [9.132, 8.005, 15.958], [8.134, 4.635, 19.682], [8.222, 0.839, 23.472], [1.229, 8.894, 23.501], [1.227, 0.838, 23.462], [10.007, 0.407, 19.475], [4.729, 7.464, 21.964], [8.222, 6.097, 23.443], [8.214, 3.211, 18.24], [4.813, 7.185, 19.842], [1.39, 3.659, 15.928], [8.659, 0.113, 15.919], [9.969, 6.053, 21.485], [8.231, 8.894, 23.506], [8.189, 7.299, 19.764], [4.838, 4.605, 19.338], [2.954, 9.72, 17.878], [2.976, 4.805, 23.073], [1.276, -0.586, 19.727], [8.222, 2.21, 21.998], [1.142, 1.938, 19.806], [8.192, 8.5, 17.994], [9.974, 4.804, 23.075], [10.835, 6.677, 17.551], [6.474, 9.472, 17.811], [6.48, -0.458, 23.09], [2.981, 0.8, 21.509], [1.271, 3.249, 18.175], [9.977, 8.582, 21.683], [2.98, -0.457, 23.087], [4.729, 9.928, 19.586], [3.006, 0.592, 19.384], [4.635, 8.478, 17.91], [5.896, 6.825, 17.566], [4.146, 8.278, 15.924], [4.4, 1.559, 14.24], [10.492, 9.765, 13.412], [8.478, 7.341, 13.268], [10.053, 9.372, 17.963], [6.568, 1.914, 17.982], [10.308, 9.512, 15.31], [3.584, 7.69, 10.079], [2.72, 8.103, 13.64], [4.624, 2.48, 11.353], [1.466, 8.529, 15.958], [5.965, 5.588, 16.279], [1.934, 9.5, 11.583], [5.633, 1.051, 12.684], [3.168, 0.141, 13.72], [10.372, 3.868, 14.988], [2.802, 4.752, 16.024], [6.674, 4.384, 17.46], [9.839, 1.667, 17.837], [8.455, 6.355, 17.585], [4.577, 4.482, 16.043], [6.012, 9.848, 12.216]]}, "run_times": ["melt and quench of 2 cells with the learned potential PET-MAD, 64 runs (166 atoms): 2,218 to 4,771 s each on 4 vCPUs (AMD EPYC, Intel Xeon).", "r²SCAN relaxation, 128 runs (166 atoms): 93 to 1,556 s each on 16 vCPUs (AMD EPYC, Intel Xeon).", "HSE06 single point, 4 runs (166 atoms): 420 to 564 s each on 16 vCPUs (AMD EPYC)."]}